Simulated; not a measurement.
{"formula": "Pd7Pt2Bi2", "space_group": "Imm2", "property": "Bader charges", "method": {"name": "r²SCAN, with Bader's analysis of the density", "program": "our DFT code", "known_error": "In our tests on over 100 crystals, our DFT code's and VASP's mean charges of an element differed by 0.01 e in the median, and by about 0.3 e at most, in perchlorates, where our DFT code's match a calculation with all the electrons."}, "notes": ["Sites are numbered by element in the order of the structure's list, and are given only where an element's atoms differ by 0.05 e or more.", "A Bader charge is not an oxidation state: in a salt it's usually smaller, and in an alloy it also counts how the atoms share the space.", "Our own script averages the atoms' charges, and gives any maximum of the density on a bond between two like atoms of a non-metal or metalloid to those atoms.", "Electrons between the atoms, as in an electride, count as an atom's unless the density has a maximum there.", "The values leave out spin–orbit coupling."], "structure": {"cell": {"a": 4.084, "b": 11.652, "c": 8.004}, "sites": [["Pd", "2a", 0, 0, 0], ["Pd", "4d", 0, 0.1677, 0.2434], ["Pd", "4d", 0, 0.3391, 0.4931], ["Pd", "4d", 0, 0.3404, 0.9952], ["Pt", "2a", 0, 0, 0.4842], ["Pt", "2b", 0, 0.5, 0.7433], ["Bi", "4d", 0, 0.16, 0.7439]], "relaxed_in": "r²SCAN", "starting_structure": "a calculated one from the Alexandria database"}, "values": {"mean_charges_e": {"Pd": -0.12, "Pt": -0.3, "Bi": 0.71}, "charges_of_unlike_sites_e": {"Pd1": -0.14, "Pd2": -0.09, "Pd3": -0.14, "Pd4": -0.1, "Pt1": -0.37, "Pt2": -0.23}, "mean_basin_volumes_Å3": {"Pd": 16.3, "Pt": 18.1, "Bi": 20.1}}, "ground_state": {"method": "r²SCAN", "program": "our DFT code", "energy_above_hull_meV_per_atom": 22, "magnetic_order": "none"}, "run_times": {"this_property": ["Our DFT code, r²SCAN single point with Bader charges (11 atoms, 540 k-points): 32 s on 16 vCPUs (Intel Xeon)."]}}